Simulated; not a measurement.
{"formula": "RbZnBr3", "space_group": "Cmc2_1", "property": "relaxed structure and formation energy", "method": {"name": "r²SCAN+rVV10", "program": "dft"}, "notes": ["A learned potential took the relaxation's first steps, and DFT finished it. No distortion of lower symmetry was looked for, except any that an order of spins or orbitals brings, so the crystal may be unstable against one.", "The hull is built from a list of measured and predicted phases of these elements, in the same method. Most of those were relaxed by a learned potential and then loosely by DFT, which in a few left the potential's cell as it was.", "A label such as Br1 counts that element's sites, in the structure's order.", "The formation energy is relative to bcc Rb, hcp Zn and solid Br₂.", "The gap of a halide in r²SCAN+rVV10 is typically 25 to 35% too narrow, by our tests."], "caution": "Some of these results are doubtful; see the notes after them.", "structure": {"cell": {"a": 7.675, "b": 13.342, "c": 6.274}, "sites": [["Rb", "4a", 0, 0.1362, 0], ["Zn", "4a", 0, 0.4279, 0.1223], ["Br", "4a", 0, 0.3979, 0.5098], ["Br", "8b", 0.2314, 0.1412, 0.508]], "relaxed_in": "r²SCAN+rVV10", "before_relaxation": {"source": "a calculated one from the Open Quantum Materials Database", "space_group": "P2_1", "cell": {"a": 7.382, "b": 6.31, "c": 8.973, "beta": 112.25}, "sites": [["Rb", "2a", 0.0461, 0, 0.2493], ["Zn", "2a", 0.4871, 0.0804, 0.857], ["Br", "2a", 0.1766, 0.9873, 0.6563], ["Br", "2a", 0.2109, 0.4981, 0.1737], ["Br", "2a", 0.4894, 0.4824, 0.8658]]}}, "values": {"formation_energy_eV_per_atom": -1.433, "energy_above_hull_meV_per_atom": 9, "cohesive_energy_eV_per_atom": 2.82, "band_gap_eV": 4.12, "gap_is_direct": true, "least_direct_gap_eV": 4.12, "density_g_per_cm3": 4.04, "volume_Å3_per_atom": 32.12, "magnetic_order": "none", "dimensions_of_bonding": 3, "is_polar": true, "nearest_neighbours_Å": {"Zn–Br": 2.37, "Rb–Br": 3.56}, "neighbours": {"Rb": "10 Br at 3.56 to 4.10 Å and 1 Zn at 3.97 Å [2 more Br at 4.65 to 4.74 Å]", "Zn": "4 Br (2 at 2.37, 1 at 2.43 and 1 at 2.46 Å) [ZnBr₄ tetrahedron, angles 104 to 121°]", "Br1": "2 Zn at 2.43 and 2.46 Å (98° apart) and 2 Rb at 3.86 Å", "Br2": "1 Zn at 2.37 Å and 4 Rb (3 at 3.56 to 3.65 and 1 at 4.10 Å)"}, "shortest_distances_of_other_pairs_Å": {"Zn–Zn": 3.68}, "lowest_mixture_of_other_formulas": [{"formula": "Rb2ZnBr4", "space_group": "P2_1/m", "share_of_atoms": 0.7, "formation_energy_eV_per_atom": -1.627, "structure_is_by_analogy": true}, {"formula": "ZnBr2", "space_group": "I4_1/acd", "share_of_atoms": 0.3, "formation_energy_eV_per_atom": -1.011, "structure_is_from": "the Materials Project"}], "energy_above_that_mixture_meV_per_atom": 9}, "notes_on_the_results": {"notes": ["The crystal's relaxation moved far from the starting structure.", "The crystal's relaxation began in space group P2_1 with 10 atoms in the primitive cell, and ended within 0.03 Å of the higher symmetry of space group Cmc2_1.", "Through its 4 Br, Zn shares corners with 2 Zn (Zn–Br–Zn 98°). That count leaves out Rb.", "Another structure of this formula, one from OQMD in space group P2_1, lies 13 meV per atom above the crystal.", "No moments survive from a start with parallel spins.", "The band gap is direct, at Γ."], "on_the_method": {"known_error": "On compounds with a large volume per atom in our tests, it missed measured formation enthalpies by 0.06 eV per atom and volumes by 1.7% on average. Its competing phases and elements may have used any of our builds. Put on one zero, their energies agreed within 0.13 meV per atom in nine of ten, but about one magnetic run in fifty ended in another state."}}, "run_times": {"relaxation_and_ground_state": ["The learned potential PET-MAD, first guess at the structure, which DFT may not use (10 atoms): 15 s on 4 vCPUs (AMD EPYC).", "r²SCAN+rVV10 single point (10 atoms, 24 k-points, spin-polarised): 27 s on 4 vCPUs (Intel Xeon).", "r²SCAN+rVV10 relaxation, 3 runs (10 atoms): from 8 s (36 k-points, 2 steps) to 16 s (24 k-points, 12 steps) on 16 vCPUs (Intel Xeon), summing to 33 s.", "r²SCAN+rVV10 single point with band energies (10 atoms, 36 k-points, bands at 76 k-points): 13 s on 16 vCPUs (Intel Xeon).", "r²SCAN+rVV10 single point with band energies (10 atoms, 36 k-points, bands at 11 k-points): 29 s on 4 vCPUs (Intel Xeon).", "Together these used 17 vCPU-minutes."]}}